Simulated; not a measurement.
{"material": "amorphous SiO₂/largely crystalline HfO₂ with an oxide layer of 50% Ce and 50% Sr", "family": "dipole layers between amorphous silica and largely crystalline hafnia", "design": {"dopant": "Sr", "codopant": "Ce", "share": 50}, "added_cations_1e14_per_cm2": {"Ce": 3.63, "Sr": 3.63}, "method": "Learned potentials made this structure. NEP89 quenched the two films, and PET-MAD relaxed them, and then, with every mass set to 25 u, melted the middle of the stack at 5000 K, held it at 3200 K for 4.5 ps, cooled it to 1400 K in 9 ps and then to 100 K, and relaxed it. r²SCAN at 500 eV (PAW, Γ point, dipole correction) then relaxed it for up to 12 steps, towards 0.12 eV/Å. Atoms tagged 0 stayed where the potentials put them, and those tagged 2 moved as one body. The undoped stacks' and crystalline oxides' values were calculated beforehand in the DFT code, with the same PAW files. A threshold shift is the vacuum step of a blank, which is the same stack with a layer of HfO₂, less this stack's.", "check_against_measurements": "This method missed its check: for six elements, differences between mean shifts were 0.32 V off, where 0.25 was allowed and predicting no change gives 0.44. That supports a large change's direction, and not its size. The other quantities are unchecked. No measured shift was compared for Ce. Measured with Sr alone, in other stacks: the most negative of five caps of unknown dose (Kirsch et al., Applied Physics Letters, 2008), whose shifts were 0.25 to 0.6 V in size (Sivasubramani et al., VLSI Symposium 2007).", "limits": "There is no silicon channel, gate metal or fixed charge, and the layer was put at the interface by hand. The potentials have no explicit long-range electrostatics. PET-MAD's energies favour large dipoles more than r²SCAN's do, so it probably exaggerates differences between layers. The slab's free faces can set its gap. The melt's height is fixed by an assumed volume for each oxide, which the added thickness mostly repeats.", "note": "This is one small glass. Its step scatters from glass to glass by 0.6 to 1.2 V, depending on the layer, so only the mean of many is a prediction. A state's shares are as the DFT code divides it among the atoms, and another division would give other shares.", "zero_of_the_shifts": "The blank only adds HfO₂ to HfO₂, which should shift nothing, yet its vacuum step lies 0.26 ± 0.05 V from that of the stack with no layer, for an unknown cause. So the zero of these shifts is unsure by about that much, and those from the blank were mostly more negative than the measured ones.", "threshold_shift_of_all_cells_V": {"mean": -0.709, "standard_error": 0.071, "cells": 123, "mean_from_the_stack_with_no_layer": -0.44}, "r2SCAN": {"vacuum_step_hafnia_less_silica_eV": -0.988, "slab_gap_eV": 1.214, "highest_filled_state_shares": {"O": 0.93, "Si": 0.01, "Hf": 0.01, "Sr": 0.01, "Ce": 0.04}, "lowest_empty_state_shares": {"O": 0.03, "Si": 0.0, "Hf": 0.0, "Sr": 0.0, "Ce": 0.97}, "threshold_shift_V": 0.022, "largest_force_left_eV_per_angstrom": 0.14, "dopants": {"Ce": {"effective_coordination_number": 4.51, "oxygen_bond_angstrom": 2.199, "share_of_its_oxygens_on_Si": 0.75, "share_of_its_oxygens_on_Hf": 0.35}, "Sr": {"effective_coordination_number": 5.67, "oxygen_bond_angstrom": 2.556, "share_of_its_oxygens_on_Si": 0.52, "share_of_its_oxygens_on_Hf": 0.6}}, "Si_O_Si_bridges": 37, "oxygens_on_one_Si": 22, "O_O_bonds": 0}, "HSE06_on_that_structure": {"vacuum_step_hafnia_less_silica_eV": -1.058, "slab_gap_eV": 2.678}, "structure_from_the_learned_potentials": {"cell_angstrom": [10.5, 10.5, 29.0], "elements": "O Si Si Si O O O Si O O O O O O O Si O O Si Si O O Si O O Si O O Si O Si O Si O Si O O O Si O O O O O Si Si O O O Si O O O O Si O O Si O O O O O Si O Si O Si Si Si O O O O Hf O O O Hf Hf O Hf O Hf Hf O O Hf O O O O Hf O O O O Hf Hf O O O Hf O O Hf O O O O Hf O Hf Hf O O Hf Hf Hf O O O O O O O O O Hf O O Hf Hf Hf Hf O O O O Hf O O O O Sr O O O O O O Ce Ce O Sr Ce Sr Ce O O O O O Sr", "tags": "00010101100101010011101101110001011110000001000010010101011110101100010112121211111222221212111212222222112122211212121121221211112122121122211111111111111111111111", "positions_angstrom": [[7.743, 0.365, 5.442], [9.655, 6.299, 8.061], [7.18, 1.645, 6.317], [10.024, 7.309, 10.872], [1.966, 5.513, 5.644], [2.775, 3.929, 9.621], [10.245, 7.582, 7.276], [2.049, 9.012, 10.171], [3.45, 8.914, 10.94], [6.762, 8.245, 5.248], [7.498, 1.3, 7.895], [0.702, 2.297, 10.827], [8.402, 5.485, 7.41], [9.191, 8.673, 11.224], [0.429, 5.288, 7.982], [0.61, 7.476, 17.434], [3.124, 0.401, 6.668], [3.268, 7.054, 7.406], [4.498, 5.882, 16.239], [3.224, 3.761, 11.201], [6.713, 4.808, 11.043], [9.973, 4.476, 5.69], [5.44, 5.803, 10.986], [7.53, 5.888, 13.875], [5.882, 6.712, 7.235], [0.88, 2.656, 12.402], [5.68, 7.112, 11.886], [7.121, 10.037, 10.021], [1.796, 0.036, 7.538], [5.55, 1.588, 6.118], [4.544, 6.226, 7.993], [9.442, 0.531, 9.978], [3.195, 3.532, 8.085], [9.27, 6.707, 9.549], [9.582, 3.528, 16.346], [10.152, 9.617, 14.464], [1.46, 1.591, 13.461], [1.057, 1.199, 8.433], [6.973, 10.341, 8.444], [4.412, 6.795, 5.108], [4.245, 4.676, 7.611], [9.366, 8.758, 5.256], [4.045, 2.17, 8.194], [4.074, 5.115, 11.64], [7.913, 9.271, 5.837], [8.308, 4.665, 6.013], [7.144, 5.593, 5.209], [2.264, 9.379, 8.584], [3.961, 2.399, 11.469], [2.872, 6.86, 5.829], [5.365, 10.351, 8.086], [4.907, 6.337, 9.54], [7.734, 9.245, 7.485], [1.285, 10.32, 10.756], [6.051, 6.814, 5.623], [8.024, 0.31, 12.298], [7.751, 3.126, 5.987], [8.518, 10.1, 10.941], [1.616, 7.812, 13.455], [3.098, 0.584, 17.023], [9.862, 6.165, 11.999], [1.903, 3.441, 7.073], [9.866, 2.985, 12.913], [0.908, 4.65, 6.55], [0.685, 9.015, 18.095], [1.068, 8.812, 14.612], [0.64, 10.018, 6.567], [0.274, 8.526, 6.076], [4.538, 0.976, 7.236], [0.503, 0.979, 9.956], [1.712, 7.989, 5.438], [7.245, 7.907, 16.478], [7.349, 2.738, 14.046], [2.102, 5.871, 22.071], [10.273, 2.535, 19.686], [10.075, 2.376, 21.864], [1.357, 2.091, 18.502], [2.103, 9.371, 22.074], [4.674, 2.463, 19.738], [7.395, 3.875, 18.774], [1.055, 7.73, 10.43], [10.054, 5.882, 19.664], [3.168, 8.874, 19.018], [3.568, 9.37, 23.471], [6.233, 0.627, 22.369], [7.348, 2.378, 22.072], [4.82, 5.876, 21.887], [6.233, 7.625, 22.369], [9.826, 2.025, 15.83], [4.863, 0.624, 23.844], [4.907, 6.85, 17.477], [7.679, 4.127, 23.888], [9.92, 9.062, 19.82], [8.637, 7.45, 20.048], [10.26, 3.92, 17.807], [7.345, 9.376, 22.074], [3.094, 5.138, 16.525], [3.568, 2.37, 23.471], [8.825, 2.375, 23.452], [10.118, 7.625, 23.818], [7.677, 0.628, 23.887], [10.074, 5.874, 21.864], [3.567, 5.87, 23.469], [4.82, 9.376, 21.888], [9.849, 4.781, 15.348], [2.074, 0.123, 18.596], [2.42, 7.62, 23.887], [5.901, 2.413, 18.024], [2.42, 4.12, 23.887], [4.864, 7.622, 23.844], [0.989, 0.62, 22.352], [4.783, 9.427, 13.55], [6.163, 2.72, 15.614], [0.988, 4.12, 22.349], [3.487, 0.795, 19.898], [2.42, 0.62, 23.892], [2.603, 1.407, 15.184], [8.825, 5.874, 23.451], [1.916, 3.993, 17.738], [0.888, 4.246, 20.182], [10.119, 4.122, 23.82], [0.717, 7.539, 20.296], [10.116, 0.625, 23.82], [4.864, 4.124, 23.845], [5.827, 7.802, 20.142], [4.821, 2.377, 21.888], [6.096, 0.737, 20.145], [1.351, 6.18, 18.184], [4.778, 9.583, 19.831], [8.364, 9.605, 18.663], [2.103, 2.369, 22.073], [7.164, 7.786, 18.56], [0.988, 7.621, 22.349], [8.824, 9.374, 23.452], [7.154, 0.646, 18.111], [7.347, 5.876, 22.072], [3.459, 3.838, 19.025], [6.017, 3.951, 20.224], [7.678, 7.625, 23.886], [6.233, 4.126, 22.37], [10.074, 9.375, 21.864], [5.855, 9.551, 18.124], [0.428, 0.451, 20.129], [1.829, 3.052, 15.974], [3.684, 6.327, 19.575], [0.945, 7.633, 15.861], [9.59, 6.975, 17.744], [7.13, 0.904, 16.121], [7.347, 5.778, 18.238], [4.495, 1.914, 14.92], [7.954, 3.68, 16.69], [8.921, 0.957, 14.229], [8.312, 4.622, 12.522], [5.676, 4.76, 15.92], [4.648, 9.1, 16.044], [7.892, 6.081, 15.917], [5.137, 0.454, 11.682], [3.908, 7.801, 12.858], [1.911, 3.95, 12.276], [4.196, 6.815, 14.919], [2.25, 9.841, 14.997], [8.508, 1.97, 18.859], [8.871, 4.237, 20.03], [1.558, 5.453, 14.419]]}, "structure_after_r2SCAN": {"cell_angstrom": [10.5, 10.5, 29.0], "elements": "O Si Si Si O O O Si O O O O O O O Si O O Si Si O O Si O O Si O O Si O Si O Si O Si O O O Si O O O O O Si Si O O O Si O O O O Si O O Si O O O O O Si O Si O Si Si Si O O O O Hf O O O Hf Hf O Hf O Hf Hf O O Hf O O O O Hf O O O O Hf Hf O O O Hf O O Hf O O O O Hf O Hf Hf O O Hf Hf Hf O O O O O O O O O Hf O O Hf Hf Hf Hf O O O O Hf O O O O Sr O O O O O O Ce Ce O Sr Ce Sr Ce O O O O O Sr", "tags": "00010101100101010011101101110001011110000001000010010101011110101100010112121211111222221212111212222222112122211212121121221211112122121122211111111111111111111111", "positions_angstrom": [[7.743, 0.365, 5.442], [9.655, 6.299, 8.061], [7.18, 1.645, 6.317], [10.04, 7.412, 10.874], [1.966, 5.513, 5.644], [2.739, 3.957, 9.589], [10.245, 7.582, 7.276], [2.034, 9.127, 10.181], [3.469, 9.143, 10.883], [6.762, 8.245, 5.248], [7.498, 1.3, 7.895], [0.51, 2.414, 10.709], [8.402, 5.485, 7.41], [9.141, 8.743, 11.196], [0.429, 5.288, 7.982], [0.462, 8.189, 17.274], [3.124, 0.401, 6.668], [3.268, 7.054, 7.406], [4.369, 6.603, 16.218], [3.042, 3.912, 11.2], [6.531, 4.982, 11.079], [9.973, 4.476, 5.69], [5.242, 5.958, 11.03], [7.431, 6.626, 13.786], [5.882, 6.712, 7.235], [0.578, 2.976, 12.217], [5.489, 7.264, 11.907], [7.094, 10.091, 10.032], [1.796, 0.036, 7.538], [5.55, 1.588, 6.118], [4.544, 6.226, 7.993], [9.416, 0.513, 9.852], [3.195, 3.532, 8.085], [9.32, 6.702, 9.575], [9.34, 4.16, 16.173], [10.207, 10.196, 14.338], [0.967, 1.99, 13.431], [1.057, 1.199, 8.433], [6.973, 10.341, 8.444], [4.412, 6.795, 5.108], [4.245, 4.676, 7.611], [9.366, 8.758, 5.256], [4.045, 2.17, 8.194], [3.9, 5.231, 11.651], [7.913, 9.271, 5.837], [8.308, 4.665, 6.013], [7.144, 5.593, 5.209], [2.264, 9.379, 8.584], [3.639, 2.529, 11.642], [2.872, 6.86, 5.829], [5.365, 10.351, 8.086], [4.791, 6.423, 9.543], [7.734, 9.245, 7.485], [1.262, 10.439, 10.763], [6.051, 6.814, 5.623], [8.159, 0.539, 12.237], [7.751, 3.126, 5.987], [8.511, 10.189, 10.921], [1.565, 8.278, 13.313], [2.665, 1.179, 16.764], [9.935, 6.365, 12.093], [1.903, 3.441, 7.073], [9.556, 3.356, 12.63], [0.908, 4.65, 6.55], [0.399, 9.734, 17.942], [1.13, 9.376, 14.428], [0.64, 10.018, 6.567], [0.274, 8.526, 6.076], [4.538, 0.976, 7.236], [0.443, 1.035, 9.918], [1.712, 7.989, 5.438], [7.01, 8.637, 16.374], [7.197, 3.414, 13.97], [1.81, 6.653, 21.929], [10.068, 3.301, 19.523], [9.784, 3.158, 21.723], [1.138, 2.852, 18.322], [1.811, 10.154, 21.932], [4.421, 3.247, 19.583], [7.155, 4.612, 18.647], [1.062, 7.839, 10.439], [9.829, 6.63, 19.483], [2.84, 9.622, 18.975], [3.277, 10.152, 23.33], [5.941, 1.41, 22.228], [7.056, 3.161, 21.93], [4.529, 6.659, 21.746], [5.941, 8.407, 22.228], [9.607, 2.622, 15.75], [4.572, 1.406, 23.702], [4.776, 7.423, 17.565], [7.387, 4.91, 23.746], [9.644, 9.808, 19.673], [8.397, 8.166, 19.814], [10.094, 4.66, 17.551], [7.054, 10.159, 21.933], [2.892, 5.932, 16.248], [3.277, 3.152, 23.33], [8.534, 3.158, 23.31], [9.826, 8.408, 23.677], [7.386, 1.41, 23.745], [9.782, 6.657, 21.723], [3.276, 6.653, 23.328], [4.528, 10.158, 21.746], [9.546, 5.294, 15.028], [1.773, 0.856, 18.445], [2.129, 8.402, 23.746], [5.656, 3.154, 17.893], [2.129, 4.903, 23.746], [4.572, 8.404, 23.703], [0.697, 1.403, 22.211], [5.0, 10.008, 13.261], [5.983, 3.367, 15.533], [0.697, 4.903, 22.208], [3.246, 1.58, 19.649], [2.128, 1.402, 23.751], [2.435, 2.007, 14.975], [8.534, 6.657, 23.31], [1.736, 4.727, 17.449], [0.648, 5.012, 20.052], [9.827, 4.904, 23.678], [0.444, 8.301, 20.149], [9.824, 1.407, 23.678], [4.572, 4.906, 23.704], [5.549, 8.575, 20.05], [4.53, 3.16, 21.747], [5.831, 1.506, 20.018], [1.194, 6.913, 18.067], [4.476, 10.342, 19.695], [8.071, 10.312, 18.54], [1.812, 3.151, 21.932], [6.817, 8.482, 18.436], [0.696, 8.404, 22.208], [8.533, 10.157, 23.31], [6.902, 1.373, 18.073], [7.056, 6.658, 21.931], [3.231, 4.59, 18.784], [5.767, 4.727, 20.082], [7.387, 8.407, 23.745], [5.941, 4.908, 22.229], [9.782, 10.157, 21.723], [5.557, 10.294, 18.008], [0.176, 1.211, 19.966], [1.69, 3.719, 15.705], [3.341, 7.075, 19.521], [0.963, 8.345, 15.751], [9.454, 7.616, 17.465], [6.84, 1.549, 16.073], [7.21, 6.499, 18.087], [4.33, 2.497, 14.868], [7.743, 4.335, 16.577], [8.976, 1.481, 14.076], [8.068, 5.069, 12.611], [5.483, 5.408, 15.868], [4.846, 10.055, 15.718], [7.689, 6.788, 15.817], [4.992, 0.724, 11.248], [3.943, 8.344, 12.926], [1.638, 4.217, 12.094], [4.393, 7.676, 14.988], [2.384, 10.389, 14.571], [8.285, 2.716, 18.732], [8.667, 4.978, 19.838], [1.185, 5.94, 14.008]]}, "run_times": ["melt and quench of 2 cells with the learned potential PET-MAD, 64 runs (164 atoms): 2,319 to 6,924 s each on 4 vCPUs (AMD EPYC, Intel Xeon).", "r²SCAN relaxation, 128 runs (164 atoms): 512 to 8,379 s each on 16 vCPUs (AMD EPYC, Intel Xeon).", "HSE06 single point, 4 runs (164 atoms): 915 to 1,430 s each on 16 vCPUs (Intel Xeon)."]}